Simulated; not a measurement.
{"material": "amorphous Al₂O₃", "defect": "interstitial Br", "method": "These results are calculated by density functional theory, in the hybrid HSE06 unless a key names another functional. The film is modelled by 6 periodic cells, with no surface, which were chosen from 8 for a low energy and a wide gap. First the learned potential PET-MAD-S 1.6 quenched them from the melt at about 60 K/ps, with springs to keep hot anions from pairing. r²SCAN then aged each by keeping whichever of over 100 local disturbances lowered it, and r²SCAN+rVV10 relaxed it to zero stress. Plain r²SCAN then relaxed its atoms once more. Each site is a random hollow of a cell. The film only relaxes about the defect, and isn't melted or annealed with it, so an impurity that was there during growth may be bonded otherwise. The search can move the defect by a bond or more, and to another place at each charge. Our plane-wave PAW DFT code relaxed each charge at fixed volume and spin, first in r²SCAN (500 eV) from distorted starts and from the neighbouring charges' structures, and then in HSE06 (450 eV) from the best of those, at the k-point (¼, ¼, ¼), with Γ too for the band edges. Spin–orbit coupling and zero-point motion are left out. Charged cells have Kumagai and Oba's correction, and vertical levels that of Gake et al., both in our own code, with the film's dielectric constants from perturbation theory in r²SCAN, at Γ in one to three of its cells.", "known_error": "In our tests, mostly on vacancies, H and main-group guests in oxides and nitrides, a site's thermodynamic level in HSE06 moved by 0.05 eV in VASP at the same structures (root mean square), by 0.2 in a cell four times as large, and by 0.2 with 60% more starts, which moved a mean of six sites by 0.1. Most hardly moved, and a few by 1 eV or more. Those starts moved HSE06's vertical levels by 0.4 eV, and formation energies in both HSE06 and r²SCAN by 0.2, apart from two sites in Si₃N₄. Where we compared them, HSE06's gaps of such cells lay from about 1.5 eV under measured ones (SiO₂ and AlN) to about 1 over (Nb₂O₅), so whether a level near an edge is in a real film's gap isn't settled.", "check_against_measurements": "In HSE06, eleven vertical levels in amorphous oxides were 0.9 eV from measured absorption, photoemission and detrapping energies (root mean square), which misses our bar of 0.6, though an absorption also has the attraction that these leave out. The error in a change was 1.2 eV, against 2.1 for predicting none. HSE06's thermodynamic levels in two silicate glasses failed against redox potentials in melts: under 80% of pairs were in order, and changes were worse than predicting none. A melt compensates each charge and these cells don't, and the errors follow the defect's charge, by about 1 eV for each unit.", "definitions": "A level is the Fermi level at which two relaxed charges are equal in energy, whatever barrier lies between them. A vertical level keeps the atoms of its first charge, and has no attraction between electron and hole. Each method's edges are its own highest filled and lowest empty levels of the same cell with nothing added. They can be tail states, and they and the film's own traps can lie on the miscoordinated atoms that a fast quench leaves. U is the level at which a charge gains an electron less that at which it loses one. It is given only at sites where every carrier is on or beside the defect, so its mean needn't be the difference of the mean levels. A carrier counts as spread if under about half of it lies in a sphere of 15 atoms' volume. So small a cell can't hold a shallow, hydrogen-like state. A state with no unpaired electron is spin-restricted. Each method has its own state of each charge, which is the lowest that it found, except that one with a spread carrier has to be 0.7 eV lower to count, and one with a carrier trapped elsewhere 0.5 eV. Charges that weren't tried can be lower, as the film itself can trap further carriers. A bond is any contact within 0.45 Å of the covalent radii's sum that no third atom bridges at over 80°. Formation energies have the Fermi level at the method's own valence edge, and exchange atoms with solid Br₂. They leave out what the glass itself gained, where undoing the defect shows a gain. An atom's spin or share is that in its Voronoi cell.", "charges_tried": ["+1", "0", "−1"], "site": "1 of 6", "place_angstrom": [2.56, 5.82, 10.31], "the_host_cells_atoms_by_number_of_bonds_in_r2scan": {"Al": {"4": 16, "5": 25, "6": 3}, "O": {"3": 57, "4": 9}}, "structure_before_relaxing_made_from_the_r2scan_host": {"lattice_angstrom": [[10.449, 0.259, -0.019], [0.262, 10.756, 0.165], [-0.018, 0.166, 10.526]], "positions_angstrom": {"Al1": [6.58, 10.98, 6.12], "Al2": [1.52, 3.31, 2.31], "Al3": [10.37, 10.93, 10.51], "Al4": [8.77, 9.14, 6.63], "Al5": [0.96, 8.06, 4.69], "Al6": [7.98, 6.15, 5.68], "Al7": [7.41, 5.79, 0.95], "Al8": [1.61, 1.05, 4.25], "Al9": [8.69, 9.91, 3.99], "Al10": [6.87, 8.11, 9.58], "Al11": [3.22, 6.97, 6.41], "Al12": [0.59, 3.12, 9.96], "Al13": [7.49, 10.69, 8.89], "Al14": [1.97, 8.17, 0.34], "Al15": [7.81, 3.78, 6.49], "Al16": [9.69, 1.61, 2.25], "Al17": [3.84, 7.44, 8.91], "Al18": [6.01, 8.2, 6.85], "Al19": [8.77, 5.45, 8.91], "Al20": [4.64, 2.1, 4.0], "Al21": [2.36, 0.94, 8.54], "Al22": [9.95, 7.95, 9.27], "Al23": [9.3, 7.01, 3.03], "Al24": [0.28, 5.63, 0.72], "Al25": [6.92, 1.86, 1.5], "Al26": [3.53, 3.02, 10.41], "Al27": [8.29, 2.46, 8.82], "Al28": [2.07, 0.73, 1.0], "Al29": [0.48, 2.52, 6.94], "Al30": [1.43, 8.69, 7.69], "Al31": [2.34, 6.33, 3.1], "Al32": [4.79, 7.46, 1.51], "Al33": [3.37, 9.71, 3.6], "Al34": [5.03, 2.28, 7.23], "Al35": [3.55, 10.23, 6.75], "Al36": [7.92, 4.07, 3.42], "Al37": [2.69, 4.0, 5.0], "Al38": [4.94, 5.2, 5.42], "Al39": [5.03, 4.35, 2.28], "Al40": [3.0, 4.25, 7.91], "Al41": [9.11, 1.53, 5.36], "Al42": [6.05, 3.78, 9.64], "Al43": [5.94, 10.16, 3.1], "Al44": [8.3, 9.64, 1.15], "O45": [1.94, 4.58, 3.37], "O46": [7.37, 9.26, 7.85], "O47": [2.87, 2.28, 4.47], "O48": [5.61, 1.81, 5.51], "O49": [8.24, 3.07, 4.85], "O50": [7.26, 5.09, 9.97], "O51": [0.45, 1.38, 5.6], "O52": [5.01, 6.96, 5.99], "O53": [10.07, 8.86, 7.75], "O54": [2.48, 8.13, 3.67], "O55": [6.75, 4.95, 2.36], "O56": [8.8, 0.74, 9.12], "O57": [8.7, 5.3, 7.07], "O58": [3.09, 5.77, 5.11], "O59": [8.58, 5.74, 4.06], "O60": [0.42, 1.44, 0.49], "O61": [3.13, 1.2, 10.1], "O62": [4.38, 0.35, 3.52], "O63": [6.9, 3.4, 7.97], "O64": [2.2, 10.81, 2.81], "O65": [1.96, 10.34, 7.85], "O66": [0.55, 2.14, 3.14], "O67": [9.4, 3.76, 9.33], "O68": [7.03, 10.84, 1.94], "O69": [7.63, 7.79, 6.01], "O70": [8.44, 10.92, 6.26], "O71": [6.68, 4.94, 5.61], "O72": [0.93, 1.95, 8.52], "O73": [2.21, 3.86, 9.5], "O74": [0.57, 3.97, 1.0], "O75": [9.1, 6.2, 1.45], "O76": [1.55, 7.63, 6.25], "O77": [3.39, 8.48, 7.52], "O78": [3.28, 6.01, 8.01], "O79": [5.64, 2.51, 2.51], "O80": [9.16, 0.23, 1.28], "O81": [1.66, 3.81, 6.61], "O82": [7.11, 9.7, 10.31], "O83": [8.29, 7.22, 9.16], "O84": [4.59, 4.06, 4.02], "O85": [6.38, 7.2, 0.72], "O86": [4.09, 6.06, 2.31], "O87": [1.51, 6.75, 1.33], "O88": [4.86, 3.98, 0.5], "O89": [5.26, 9.76, 6.36], "O90": [4.51, 3.19, 8.81], "O91": [9.11, 2.58, 7.05], "O92": [0.46, 6.75, 3.66], "O93": [5.56, 7.6, 8.55], "O94": [9.7, 9.16, 10.57], "O95": [8.35, 2.8, 2.16], "O96": [4.81, 8.87, 2.59], "O97": [3.57, 1.15, 7.28], "O98": [8.56, 8.64, 2.68], "O99": [4.19, 3.9, 6.51], "O100": [6.98, 2.36, 10.28], "O101": [3.71, 7.99, 10.61], "O102": [1.62, 10.07, 10.91], "O103": [6.21, 0.95, 7.76], "O104": [2.65, 10.26, 5.2], "O105": [9.19, 0.72, 3.74], "O106": [2.79, 2.45, 1.48], "O107": [7.01, 10.05, 4.48], "O108": [9.82, 9.03, 5.05], "O109": [10.35, 6.18, 9.54], "O110": [1.44, 7.9, 9.27], "Br111": [2.56, 5.82, 10.31]}}, "gap_in_hse06_ev": 5.67, "gap_in_r2scan_ev": 4.57, "levels": [{"charges": "+1/0", "above_valence_edge_in_hse06_ev": 2.0, "below_conduction_edge_in_hse06_ev": 3.68, "above_valence_edge_in_r2scan_ev": 1.08}, {"charges": "0/−1", "above_valence_edge_in_hse06_ev": 1.58, "below_conduction_edge_in_hse06_ev": 4.09, "above_valence_edge_in_r2scan_ev": 0.83}, {"charges": "+1/−1", "above_valence_edge_in_hse06_ev": 1.79, "below_conduction_edge_in_hse06_ev": 3.88, "above_valence_edge_in_r2scan_ev": 0.95}], "vertical_levels": [{"from_charge": "+1", "to_charge": "0", "above_valence_edge_in_hse06_ev": 5.27, "below_conduction_edge_in_hse06_ev": 0.4}, {"from_charge": "0", "to_charge": "+1", "above_valence_edge_in_hse06_ev": -0.4, "below_conduction_edge_in_hse06_ev": 6.07, "notes_on_hse06": ["Here it lies within the valence band."]}, {"from_charge": "0", "to_charge": "−1", "above_valence_edge_in_hse06_ev": 3.85, "below_conduction_edge_in_hse06_ev": 1.82}], "u_by_charge_in_hse06_ev": {"0": -0.41}, "states_in_hse06": [{"charge": "+1", "unpaired_electrons": 0, "carriers": "on or beside the defect", "lowest_of_the_charges_tried_at_fermi_levels": "below 1.79 eV", "formation_energy_in_r2scan_ev": 1.99, "correction_included_in_hse06_ev": 0.46, "bonds_of_the_added_Br": "O at 1.81, O at 2.28, Al at 2.38 Å", "new_bonds_between_anions": ["O86–Br111 at 1.81 Å"], "other_minima": [{"uncorrected_energy_over_this_in_hse06_ev": 1.07, "unpaired_electrons": 2}], "unpaired_electrons_tried_in_either_method": [0, 2], "starts": {"HSE06": 3, "r²SCAN": 24}, "largest_force_ev_per_angstrom": 0.036, "relaxed_positions_of_atoms_that_moved_over_0.15_angstrom": {"Al25": [7.23, 1.65, 1.46], "Al26": [3.61, 2.78, 10.33], "Al27": [8.45, 2.42, 8.77], "Al31": [2.1, 6.47, 3.14], "Al32": [4.84, 7.84, 1.39], "Al36": [8.09, 4.06, 3.38], "Al39": [5.43, 3.83, 2.27], "Al42": [6.2, 3.58, 9.58], "Al43": [5.91, 10.29, 3.17], "O55": [6.86, 4.86, 2.29], "O79": [5.97, 2.22, 2.68], "O80": [9.01, 0.35, 1.2], "O84": [4.74, 4.02, 3.9], "O86": [3.81, 6.65, 2.31], "O88": [5.09, 3.4, 0.52], "O95": [8.5, 2.81, 2.12], "O96": [4.76, 9.05, 2.61], "O100": [7.17, 2.21, 10.24], "O101": [3.69, 8.18, 10.55], "Br111": [3.94, 5.46, 11.64]}}, {"charge": "0", "unpaired_electrons": 1, "carriers": "on or beside the defect", "formation_energy_in_r2scan_ev": 3.06, "bonds_of_the_added_Br": "Al at 2.50, Al at 2.72 Å", "atoms_with_most_spin": [{"atom": "O86", "spin": 0.57, "from_the_added_atom_angstrom": 2.3, "bonds": "Al at 1.78, Al at 1.87 Å"}, {"atom": "Br111", "spin": 0.33}], "unpaired_electrons_tried_in_either_method": [1], "starts": {"HSE06": 2, "r²SCAN": 21}, "largest_force_ev_per_angstrom": 0.013, "relaxed_positions_of_atoms_that_moved_over_0.15_angstrom": {"Al20": [4.66, 2.13, 4.2], "Al26": [3.71, 2.76, 10.4], "Al27": [8.55, 2.37, 8.74], "Al31": [2.12, 6.49, 3.02], "Al32": [4.8, 7.72, 1.47], "Al36": [7.69, 3.81, 3.4], "Al37": [2.57, 4.06, 4.91], "Al39": [5.23, 3.95, 2.31], "Al42": [6.33, 3.48, 9.63], "Al43": [5.95, 10.31, 3.14], "O54": [2.36, 8.22, 3.7], "O56": [8.98, 0.63, 8.98], "O61": [3.15, 1.05, 10.11], "O62": [4.38, 0.51, 3.5], "O63": [7.07, 3.3, 7.97], "O73": [2.36, 3.66, 9.41], "O74": [0.69, 4.01, 0.9], "O79": [6.16, 2.55, 3.07], "O86": [3.92, 6.56, 2.5], "O88": [5.41, 2.9, 0.79], "O90": [4.74, 3.07, 8.95], "O96": [4.8, 9.04, 2.63], "O100": [7.35, 2.11, 10.16], "O101": [3.69, 8.21, 10.61], "Br111": [3.84, 5.36, 11.16]}}, {"charge": "−1", "unpaired_electrons": 0, "lowest_of_the_charges_tried_at_fermi_levels": "above 1.79 eV", "formation_energy_in_r2scan_ev": 3.89, "correction_included_in_hse06_ev": -0.07, "bonds_of_the_added_Br": "Al at 2.38, Al at 2.59 Å", "unpaired_electrons_tried_in_either_method": [0], "starts": {"HSE06": 1, "r²SCAN": 13}, "largest_force_ev_per_angstrom": 0.038, "relaxed_positions_of_atoms_that_moved_over_0.15_angstrom": {"Al4": [8.74, 9.2, 6.77], "Al6": [7.88, 6.26, 5.78], "Al13": [7.47, 10.91, 9.08], "Al17": [3.68, 7.49, 8.97], "Al22": [9.69, 7.89, 9.3], "Al25": [6.78, 1.78, 1.31], "Al26": [3.73, 2.74, 10.34], "Al27": [8.63, 2.35, 8.65], "Al31": [2.26, 6.46, 3.12], "Al32": [4.84, 7.69, 1.55], "Al36": [7.42, 3.46, 3.25], "Al39": [4.92, 4.92, 2.5], "Al42": [6.3, 3.37, 9.56], "Al43": [5.95, 10.3, 3.16], "O45": [2.06, 4.63, 3.24], "O46": [7.43, 9.38, 8.05], "O50": [7.3, 4.85, 10.08], "O53": [10.08, 8.73, 7.83], "O56": [9.04, 0.59, 8.89], "O59": [8.4, 6.11, 4.18], "O61": [3.13, 1.02, 10.03], "O63": [7.16, 3.32, 7.96], "O67": [9.54, 3.75, 9.25], "O69": [7.55, 7.88, 6.24], "O71": [6.65, 4.96, 5.76], "O73": [2.33, 3.62, 9.36], "O74": [0.7, 4.02, 0.88], "O79": [6.1, 2.33, 2.97], "O83": [8.11, 7.1, 9.25], "O86": [4.13, 6.48, 2.65], "O88": [5.41, 2.62, 0.53], "O90": [4.66, 3.14, 8.74], "O91": [9.24, 2.62, 6.9], "O93": [5.45, 7.72, 8.63], "O95": [8.3, 2.7, 1.9], "O96": [4.82, 9.03, 2.66], "O100": [7.33, 1.88, 9.98], "O101": [3.76, 8.22, 10.71], "O110": [1.78, 7.8, 9.25], "Br111": [4.12, 5.26, 10.78]}}]}